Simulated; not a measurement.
{"formula": "GeSeBr", "space_group": "C2/m", "property": "Bader charges", "method": {"name": "r²SCAN+rVV10, with Bader's analysis of the density", "program": "our DFT code", "known_error": "In our tests on over 100 crystals, our DFT code's and VASP's mean charges of an element differed by 0.01 e in the median, and by about 0.3 e at most, in perchlorates, where our DFT code's match a calculation with all the electrons."}, "notes": ["A Bader charge is not an oxidation state: in a salt it's usually smaller, and in an alloy it also counts how the atoms share the space.", "Our own script averages the atoms' charges, and gives any maximum of the density on a bond between two like atoms of a non-metal or metalloid to those atoms.", "The remaining notes are on the crystal's structure and ground state.", "The gap in r²SCAN+rVV10 is typically 20 to 30% too narrow, by our tests."], "values": {"mean_charges_e": {"Ge": 0.91, "Se": -0.5, "Br": -0.41}, "mean_basin_volumes_Å3": {"Ge": 16.4, "Se": 35.7, "Br": 38.5}}, "structure": {"cell": {"a": 13.82, "b": 3.645, "c": 9.972, "beta": 131.61}, "sites": [["Ge", "4i", 0.0908, 0, 0.1619], ["Se", "4i", 0.4173, 0, 0.6938], ["Br", "4i", 0.2755, 0, 0.2021]], "relaxed_in": "r²SCAN+rVV10", "starting_structure": "a calculated one from the Alexandria database"}, "ground_state": {"method": "r²SCAN+rVV10", "program": "our DFT code", "energy_above_hull_meV_per_atom": 22, "magnetic_order": "none"}, "notes_on_the_results": {"notes": ["The basins leave out 3% of the cell, where the density is under 0.001 electrons per bohr³."]}, "run_times": {"this_property": ["Our DFT code, r²SCAN+rVV10 single point with Bader charges (6 atoms, 240 k-points): 37 s on 4 vCPUs (Intel Xeon)."]}}